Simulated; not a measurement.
{"material": "amorphous SiO₂/largely crystalline HfO₂ with an oxide layer of 75% Pb and 25% Ta", "family": "dipole layers between amorphous silica and largely crystalline hafnia", "design": {"dopant": "Pb", "codopant": "Ta", "share": 25}, "added_cations_1e14_per_cm2": {"Pb": 5.44, "Ta": 1.81}, "method": "Learned potentials made this structure. NEP89 quenched the two films, and PET-MAD relaxed them, and then, with every mass set to 25 u, melted the middle of the stack at 5000 K, held it at 3200 K for 4.5 ps, cooled it to 1400 K in 9 ps and then to 100 K, and relaxed it. r²SCAN at 500 eV (PAW, Γ point, dipole correction) then relaxed it for up to 12 steps, towards 0.12 eV/Å. Atoms tagged 0 stayed where the potentials put them, and those tagged 2 moved as one body. The undoped stacks' and crystalline oxides' values were calculated beforehand in the DFT code, with the same PAW files. A threshold shift is the vacuum step of a blank, which is the same stack with a layer of HfO₂, less this stack's.", "check_against_measurements": "This method missed its check: for six elements, differences between mean shifts were 0.32 V off, where 0.25 was allowed and predicting no change gives 0.44. That supports a large change's direction, and not its size. The other quantities are unchecked. No measured shift was compared for Pb.", "limits": "There is no silicon channel, gate metal or fixed charge, and the layer was put at the interface by hand. The potentials have no explicit long-range electrostatics. PET-MAD's energies favour large dipoles more than r²SCAN's do, so it probably exaggerates differences between layers. The slab's free faces can set its gap. The melt's height is fixed by an assumed volume for each oxide, which the added thickness mostly repeats.", "note": "This is one small glass. Its step scatters from glass to glass by 0.6 to 1.2 V, depending on the layer, so only the mean of many is a prediction. A state's shares are as the DFT code divides it among the atoms, and another division would give other shares.", "zero_of_the_shifts": "The blank only adds HfO₂ to HfO₂, which should shift nothing, yet its vacuum step lies 0.26 ± 0.05 V from that of the stack with no layer, for an unknown cause. So the zero of these shifts is unsure by about that much, and those from the blank were mostly more negative than the measured ones.", "threshold_shift_of_all_cells_V": {"mean": -0.718, "standard_error": 0.073, "cells": 128, "mean_from_the_stack_with_no_layer": -0.453}, "r2SCAN": {"vacuum_step_hafnia_less_silica_eV": -0.229, "slab_gap_eV": 3.08, "highest_filled_state_shares": {"O": 0.77, "Si": 0.0, "Hf": 0.03, "Pb": 0.19, "Ta": 0.01}, "lowest_empty_state_shares": {"O": 0.35, "Si": 0.02, "Hf": 0.0, "Pb": 0.63, "Ta": 0.0}, "threshold_shift_V": -1.001, "largest_force_left_eV_per_angstrom": 0.107, "dopants": {"Pb": {"effective_coordination_number": 3.28, "oxygen_bond_angstrom": 2.32, "share_of_its_oxygens_on_Si": 0.2, "share_of_its_oxygens_on_Hf": 0.53}, "Ta": {"effective_coordination_number": 4.18, "oxygen_bond_angstrom": 1.881, "share_of_its_oxygens_on_Si": 0.11, "share_of_its_oxygens_on_Hf": 0.44}}, "Si_O_Si_bridges": 46, "oxygens_on_one_Si": 4, "O_O_bonds": 0}, "structure_from_the_learned_potentials": {"cell_angstrom": [10.5, 10.5, 30.0], "elements": "O Si O O Si Si O O O O O Si O Si O Si O O Si O O O O Si Si O Si O Si O Si O O O Si Si O O Si O O O Si O Si O Si Si Si O O O Si Si O O O Si O O O O O O O Si O O O O O O O O O Hf Hf O O O O O O O O Hf O O O O O O O Hf O O O O O O Hf Hf O O O O Hf O Hf Hf O O O Hf Hf O O O O Hf O O O Hf O Hf O O O Hf Hf Hf O Hf O Hf O Hf Hf Hf Hf O O Hf O O Pb Ta O O Pb O Pb O O O O O Pb O Pb Ta Pb", "tags": "1000001100100110001011011011110010101011100100010011000011100010000010102122111222221221122212122111122111111221111212211121222222222211112211111111111111111111111", "positions_angstrom": [[8.359, 9.506, 9.775], [5.124, 1.172, 6.372], [5.323, 3.706, 8.71], [8.865, 1.651, 6.075], [7.66, 2.62, 6.594], [10.136, 1.412, 7.045], [6.086, 3.977, 13.677], [3.61, 0.418, 10.486], [8.237, 4.099, 6.342], [4.528, 6.225, 8.716], [10.285, 9.039, 12.03], [8.641, 9.618, 8.202], [7.549, 8.554, 5.351], [3.248, 1.044, 11.926], [3.237, 2.635, 11.86], [0.167, 6.698, 8.736], [8.772, 8.165, 7.5], [3.753, 8.69, 9.177], [2.828, 9.933, 9.494], [9.89, 0.076, 7.924], [9.482, 3.698, 10.55], [4.646, 0.797, 12.731], [0.75, 8.021, 7.94], [9.614, 7.553, 11.597], [0.617, 10.286, 11.302], [2.434, 0.303, 8.236], [7.222, 8.84, 10.717], [8.018, 7.861, 11.719], [2.409, 3.819, 11.164], [3.44, 4.621, 10.22], [5.025, 7.752, 8.761], [9.002, 6.321, 5.532], [6.052, 1.818, 10.472], [10.246, 2.674, 8.074], [7.427, 3.025, 13.728], [6.013, 2.256, 8.907], [7.128, 1.66, 12.872], [3.163, 4.462, 7.313], [10.414, 2.598, 9.795], [8.745, 3.746, 13.089], [6.477, 9.957, 11.562], [3.552, 1.296, 5.992], [1.809, 5.321, 7.011], [2.49, 2.633, 14.626], [9.44, 5.14, 6.56], [1.423, 5.681, 8.564], [2.34, 0.419, 6.626], [8.851, 4.661, 11.739], [8.935, 7.883, 5.892], [7.305, 10.165, 7.478], [1.468, 9.465, 10.209], [7.632, 2.729, 15.296], [4.047, 4.688, 8.705], [1.264, 8.144, 6.391], [5.156, 1.198, 8.01], [0.493, 4.634, 6.29], [6.172, 7.941, 9.886], [6.064, 0.978, 11.885], [7.393, 5.08, 11.229], [9.471, 5.82, 8.038], [0.996, 1.225, 6.22], [10.416, 8.448, 5.487], [9.704, 6.031, 12.223], [2.024, 6.709, 6.144], [6.22, 2.295, 5.882], [6.49, 9.203, 6.429], [7.465, 2.416, 8.198], [5.609, 8.139, 7.285], [10.193, 7.257, 10.13], [2.268, 9.375, 6.104], [1.4, 3.136, 10.113], [5.518, 10.246, 5.695], [4.46, 5.044, 24.599], [3.108, 4.795, 20.592], [6.944, 10.293, 22.832], [8.419, 3.293, 24.219], [9.355, 6.888, 20.305], [5.087, 8.552, 20.928], [5.738, 7.611, 16.229], [1.694, 3.29, 22.833], [4.462, 8.542, 24.596], [6.941, 3.294, 22.836], [9.666, 3.302, 22.631], [4.462, 1.543, 24.596], [0.429, 8.922, 16.889], [5.829, 5.044, 23.126], [4.419, 10.295, 22.639], [8.172, 3.37, 18.812], [2.882, 5.056, 17.793], [1.694, 6.79, 22.835], [2.019, 1.538, 24.646], [9.714, 1.545, 24.585], [8.358, 1.465, 20.593], [0.58, 5.04, 23.118], [10.444, 10.442, 18.821], [7.274, 8.544, 24.647], [2.019, 5.038, 24.648], [0.358, 1.526, 20.994], [2.545, 7.121, 19.82], [5.64, 1.524, 21.006], [1.52, 1.374, 19.216], [0.584, 8.539, 23.116], [4.415, 6.795, 22.641], [5.672, 5.039, 20.968], [8.094, 0.784, 17.784], [1.926, 4.697, 12.438], [6.957, 1.644, 19.205], [3.64, 5.319, 15.153], [4.244, 6.351, 16.989], [0.584, 1.539, 23.115], [7.274, 1.542, 24.646], [5.211, 6.432, 18.836], [5.591, 0.09, 18.819], [9.466, 10.146, 20.61], [4.416, 3.302, 20.573], [2.019, 8.541, 24.647], [2.596, 9.966, 19.455], [6.943, 6.793, 22.837], [1.696, 10.291, 22.83], [1.612, 5.216, 19.283], [8.296, 8.621, 20.297], [8.124, 9.065, 16.305], [9.712, 5.046, 24.592], [9.528, 3.374, 20.474], [9.714, 8.542, 24.587], [8.42, 6.791, 24.22], [4.414, 3.298, 22.641], [9.667, 6.794, 22.631], [7.272, 5.043, 24.649], [3.165, 3.289, 24.225], [8.42, 10.292, 24.217], [5.831, 1.542, 23.125], [9.67, 10.294, 22.631], [3.166, 10.289, 24.222], [0.292, 8.565, 20.95], [6.85, 5.053, 19.083], [3.189, 1.774, 20.248], [4.293, 6.69, 20.56], [3.166, 6.789, 24.225], [5.832, 8.544, 23.124], [4.379, 10.378, 20.385], [8.32, 5.108, 20.625], [0.312, 5.061, 20.983], [1.602, 8.424, 18.524], [5.608, 3.212, 18.953], [0.608, 4.692, 15.26], [5.63, 5.605, 12.272], [9.489, 10.161, 16.983], [0.575, 3.332, 19.065], [8.096, 6.5, 18.508], [1.96, 0.517, 15.474], [6.142, 5.022, 16.957], [5.928, 9.758, 16.528], [1.98, 1.51, 17.352], [1.77, 0.426, 12.342], [10.137, 0.894, 15.745], [3.05, 7.936, 17.277], [10.358, 1.088, 10.571], [9.608, 3.144, 16.52], [0.283, 6.754, 18.816], [5.324, 3.286, 15.953], [2.152, 4.399, 14.395], [7.834, 6.696, 16.26]]}, "structure_after_r2SCAN": {"cell_angstrom": [10.5, 10.5, 30.0], "elements": "O Si O O Si Si O O O O O Si O Si O Si O O Si O O O O Si Si O Si O Si O Si O O O Si Si O O Si O O O Si O Si O Si Si Si O O O Si Si O O O Si O O O O O O O Si O O O O O O O O O Hf Hf O O O O O O O O Hf O O O O O O O Hf O O O O O O Hf Hf O O O O Hf O Hf Hf O O O Hf Hf O O O O Hf O O O Hf O Hf O O O Hf Hf Hf O Hf O Hf O Hf Hf Hf Hf O O Hf O O Pb Ta O O Pb O Pb O O O O O Pb O Pb Ta Pb", "tags": "1000001100100110001011011011110010101011100100010011000011100010000010102122111222221221122212122111122111111221111212211121222222222211112211111111111111111111111", "positions_angstrom": [[8.353, 9.507, 9.77], [5.124, 1.172, 6.372], [5.323, 3.706, 8.71], [8.865, 1.651, 6.075], [7.66, 2.62, 6.594], [10.136, 1.412, 7.045], [6.066, 3.86, 13.505], [3.624, 0.421, 10.482], [8.237, 4.099, 6.342], [4.528, 6.225, 8.716], [10.309, 9.035, 12.03], [8.641, 9.618, 8.202], [7.549, 8.554, 5.351], [3.268, 1.073, 11.913], [3.305, 2.664, 11.798], [0.167, 6.698, 8.736], [8.772, 8.165, 7.5], [3.753, 8.69, 9.177], [2.833, 9.938, 9.5], [9.89, 0.076, 7.924], [9.586, 3.726, 10.558], [4.662, 0.814, 12.72], [0.75, 8.021, 7.94], [9.626, 7.554, 11.608], [0.616, 10.293, 11.296], [2.434, 0.303, 8.236], [7.223, 8.821, 10.709], [8.032, 7.871, 11.72], [2.384, 3.772, 11.088], [3.402, 4.633, 10.186], [5.025, 7.752, 8.761], [9.002, 6.321, 5.532], [6.063, 1.806, 10.457], [10.246, 2.674, 8.074], [7.429, 2.963, 13.66], [6.013, 2.256, 8.907], [7.209, 1.58, 12.8], [3.163, 4.462, 7.313], [10.432, 2.575, 9.79], [8.744, 3.723, 13.057], [6.423, 9.919, 11.526], [3.552, 1.296, 5.992], [1.809, 5.321, 7.011], [2.303, 2.522, 14.436], [9.44, 5.14, 6.56], [1.423, 5.681, 8.564], [2.34, 0.419, 6.626], [8.889, 4.669, 11.736], [8.935, 7.883, 5.892], [7.305, 10.165, 7.478], [1.469, 9.473, 10.201], [7.558, 2.658, 15.223], [4.047, 4.688, 8.705], [1.264, 8.144, 6.391], [5.156, 1.198, 8.01], [0.493, 4.634, 6.29], [6.188, 7.918, 9.864], [6.077, 0.952, 11.865], [7.456, 5.104, 11.181], [9.471, 5.82, 8.038], [0.996, 1.225, 6.22], [10.416, 8.448, 5.487], [9.726, 6.045, 12.242], [2.024, 6.709, 6.144], [6.22, 2.295, 5.882], [6.49, 9.203, 6.429], [7.465, 2.416, 8.198], [5.609, 8.139, 7.285], [10.188, 7.255, 10.126], [2.268, 9.375, 6.104], [1.471, 3.0, 10.01], [5.518, 10.246, 5.695], [4.28, 4.872, 24.245], [2.948, 4.617, 20.229], [6.764, 10.121, 22.477], [8.239, 3.122, 23.864], [9.19, 6.708, 19.981], [4.92, 8.384, 20.571], [5.548, 7.486, 15.871], [1.514, 3.118, 22.478], [4.282, 8.37, 24.242], [6.761, 3.122, 22.482], [9.486, 3.13, 22.277], [4.282, 1.371, 24.242], [0.233, 8.67, 16.55], [5.649, 4.872, 22.772], [4.239, 10.123, 22.285], [8.008, 3.192, 18.475], [2.723, 4.898, 17.439], [1.514, 6.618, 22.481], [1.84, 1.366, 24.292], [9.534, 1.373, 24.23], [8.187, 1.292, 20.274], [0.4, 4.869, 22.764], [10.349, 10.173, 18.485], [7.094, 8.372, 24.293], [1.839, 4.866, 24.294], [0.183, 1.35, 20.636], [2.353, 6.949, 19.501], [5.493, 1.36, 20.639], [1.358, 1.174, 18.935], [0.404, 8.367, 22.761], [4.235, 6.624, 22.286], [5.503, 4.874, 20.609], [8.012, 0.499, 17.574], [1.75, 4.612, 12.3], [6.809, 1.468, 18.869], [3.542, 5.238, 14.85], [4.053, 6.274, 16.688], [0.404, 1.368, 22.761], [7.094, 1.37, 24.292], [5.048, 6.294, 18.507], [5.413, -0.055, 18.44], [9.277, 9.968, 20.251], [4.263, 3.138, 20.221], [1.84, 8.369, 24.292], [2.445, 9.814, 19.126], [6.763, 6.621, 22.482], [1.516, 10.119, 22.476], [1.451, 5.051, 18.94], [8.117, 8.437, 19.99], [7.955, 8.923, 15.868], [9.532, 4.874, 24.238], [9.35, 3.214, 20.141], [9.534, 8.37, 24.233], [8.24, 6.62, 23.865], [4.234, 3.127, 22.287], [9.487, 6.622, 22.276], [7.092, 4.871, 24.295], [2.985, 3.117, 23.871], [8.24, 10.12, 23.862], [5.651, 1.371, 22.77], [9.49, 10.122, 22.276], [2.986, 10.117, 23.868], [0.133, 8.394, 20.57], [6.679, 4.899, 18.746], [3.042, 1.616, 19.895], [4.111, 6.529, 20.219], [2.986, 6.617, 23.871], [5.652, 8.372, 22.77], [4.232, 10.211, 20.027], [8.143, 4.938, 20.286], [0.137, 4.901, 20.634], [1.362, 8.274, 18.26], [5.439, 3.043, 18.576], [0.49, 4.643, 15.127], [5.628, 5.538, 12.211], [9.346, 9.943, 16.608], [0.392, 3.168, 18.744], [7.926, 6.348, 18.171], [1.833, 0.354, 15.234], [6.005, 4.91, 16.656], [5.787, 9.63, 16.14], [1.65, 1.436, 17.043], [1.777, 0.467, 12.3], [9.998, 0.662, 15.366], [2.848, 7.822, 17.0], [10.326, 1.075, 10.566], [9.681, 2.96, 16.343], [0.1, 6.565, 18.482], [5.202, 3.131, 15.787], [2.011, 4.3, 14.243], [7.654, 6.524, 15.93]]}, "run_times": ["melt and quench of 2 cells with the learned potential PET-MAD, 64 runs (163 atoms): 2,686 to 6,185 s each on 4 vCPUs (AMD EPYC).", "r²SCAN relaxation, 128 runs (163 atoms): 104 to 767 s each on 16 vCPUs (AMD EPYC, Intel Xeon).", "HSE06 single point, 4 runs (163 atoms): 394 to 766 s each on 16 vCPUs (AMD EPYC, Intel Xeon)."]}